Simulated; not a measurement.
{"formula": "MgZnTe2", "space_group": "I-42d", "property": "point defect", "of": {"defect": "interstitial H"}, "method": {"name": "HSE06 supercell at one k-point, with the atoms held where r²SCAN+rVV10 left them after a search in PBEsol, and corrected for its size", "program": "VASP 6.6.1, with our DFT code for the band gap and the permittivities, and pydefect 0.10.1 for the correction", "known_error": "Hydrogen's levels were 0.09 eV from measured ones on average in eight semiconductors."}, "notes": ["Charges from +1 to −1 were calculated, in a supercell of 48 atoms whose images lie 11.7 Å apart. There, at one mean-value k-point, away from Γ, VASP relaxed ten defect structures with PBEsol, and then, with r²SCAN+rVV10, the best at each charge that the defect held. A relaxation stops, often at its first step in the second functional, once it is predicted to gain under 4 meV more in the first or 8 meV in the second, and that gain is counted. One that runs out of steps may have up to 50 meV left. The size correction (after Kumagai and Oba) uses a static permittivity of 8.6 to 8.7 by axis.", "Only its likeliest places were calculated, so a lower one may have been missed. Only the nearest neighbours are listed, so longer bonds may be left out.", "The remaining notes are on the crystal's structure and ground state.", "The gap in r²SCAN+rVV10 is typically 20 to 30% too narrow, by our tests.", "With spin–orbit coupling a gap in r²SCAN+rVV10 is usually too narrow, so it needn't be nearer the real one than the gap without."], "caution": "Some of these results are doubtful; see the notes after them.", "values": {"host_band_gap_eV": 2.79, "stable_charges": [1, -1], "transition_levels": [{"charges": "+1/-1", "above_valence_band_eV": 1.25, "below_conduction_band_eV": 1.54}]}, "structure": {"cell": {"a": 6.289, "c": 12.42}, "sites": [["Mg", "4a", 0, 0, 0], ["Zn", "4b", 0, 0, 0.5], ["Te", "8d", 0.2686, 0.25, 0.125]], "relaxed_in": "r²SCAN+rVV10", "starting_structure": "a calculated one from the Alexandria database"}, "ground_state": {"method": "r²SCAN+rVV10", "program": "our DFT code", "energy_above_hull_meV_per_atom": 16, "magnetic_order": "none"}, "notes_on_the_results": {"notes": ["VASP then ran HSE06 on four of the defect's structures and on the perfect cell, with the atoms held. Those are the states that were stable in r²SCAN or might become so, and the hybrid hasn't tested any other charge. The valence-band top is the perfect cell's highest level, moved by r²SCAN's step from its k-point to the true top, and the gap of 2.8 eV is HSE06's by our DFT code. These values leave out spin–orbit coupling, which narrows the ground state's gap by 0.26 eV.", "As the Fermi level rises through the gap, the defect's charge goes from +1 to −1. (+1/−1) lies 1.25 eV above the valence-band top and 1.54 eV below the conduction-band bottom. It takes more than one electron at once (negative U), and there the charge 0 lies 0.61 eV higher.", "Counting from the valence-band top, the study from r²SCAN+rVV10's energies, in the same gap, has (+1/−1) at 1.15 eV.", "At a charge of +1, it has 1 Te at 1.70 Å and 1 Zn at 2.04 Å. At a charge of −1, it has 1 Zn at 1.68 Å and 2 Mg at 2.18 Å, and one Zn atom has moved 1.2 Å towards it.", "HSE06 often makes so wide a gap too narrow, by a few tenths of an eV or, in the widest, by over 2 eV, so levels may lie further from one edge or both than is given, and one just inside the true gap may be missed."]}, "run_times": {"this_property": ["Our DFT code, r²SCAN single point, 2 runs (8 atoms): 8 s (36 k-points) and 10 s (147 k-points) on 4 vCPUs (AMD EPYC).", "Our DFT code, r²SCAN single point with band energies, 3 runs (8 atoms): from 8 s (36 k-points, bands at 3 k-points) to 14 s (36 k-points, bands at 39 k-points) on 4 vCPUs (AMD EPYC), summing to 34 s.", "Our DFT code, HSE06 single point with band energies (8 atoms, 75 k-points, bands at 3 k-points): 77 s on 16 vCPUs (AMD EPYC).", "Our DFT code, r²SCAN DFPT Γ-point phonons, permittivity and Born charges with their ground state (8 atoms, 75 k-points, further k-points of its own for the field's response): 46 s on 16 vCPUs (AMD EPYC).", "pydefect, finite-size charge corrections, 18 runs: 2 to 4 s each on 4 vCPUs, summing to 40 s.", "Its runs, timed or not, include those on the perfect crystal, and the semilocal search for the defect's structures."]}}